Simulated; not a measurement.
{"material": "amorphous Hf₀.₉Nb₀.₁O₂.₀₅ on 4H-SiC", "family": "amorphous insulators on GaN and silicon carbide", "design": {"channel": "4H-SiC", "host": "Hf", "guest": "Nb", "share": 0.1, "nitrogen": 0}, "what": "one periodic stack of amorphous Hf₀.₉Nb₀.₁O₂.₀₅ and 4H-SiC(0001), with two interfaces", "formula": "Hf32Nb4C120H24O86Si120", "method": "Quenched from the melt with the learned potential PET-MAD, and partly relaxed in r²SCAN with the channel's inner planes held. The barriers use this stack's line-up, HSE06 edges for the channel, and dielectric-dependent PBE0 edges for the vibrating glass. The channel is two mirrored halves, whose backs are capped with hydrogen and face each other across a gap.", "check_against_measurements": {"summary": "Barriers for holes were compared with 18 photoemission values from three groups, mostly of simple oxides on GaN. A change of insulator within one group's values was 0.63 eV off, against 1.03 eV for predicting no change, but among the metal oxides alone it was hardly better than predicting no change. Barriers for electrons failed the same check (1.6 eV off, no better than no change), and oxynitrides, the interface's own dipole and the other properties are unchecked.", "properties": {"barrier for holes": {"bar": "missed, with an error in a change of 0.63 eV, where 0.5 was allowed and predicting no change gives 1.03", "least_change_taken_as_resolved": "0.65 eV"}}, "failed": {"barrier for electrons": "an error in a change of 1.63 eV, against a bar of 0.50 and 1.60 for predicting no change"}}, "known_limit": "Against 12 measured cases on GaN and SiC, ten of this method's conduction edges were within about 0.8 eV, as often high as low. MgO's was about 3 eV too low, and that of an oxide of Al and Ti 1.5 eV too high. So a change in the barrier for electrons between insulators was no better than predicting none.", "caveats": ["By our own rule, a cell is partly crystallised if its cations' strongest Bragg peak is over half a perfect crystal's. Glassy ones have 0.15 to 0.4 of it, and some lie between.", "The hybrid's gaps of these glasses can miss those of real films by about 2 eV either way. Silica's is 9.9 eV against a measured 8.9 (Afanas'ev and Stesmans, 2000), and MgO's barriers on GaN are 2.3 eV for holes and 0.1 for electrons, against a measured 1.2 and 2.8 (Supardan and colleagues, 2019)."], "against_photoemission": "This very pair wasn't compared. In the check's HfO₂ on 4H-SiC, the insulator's conduction edge over the channel's valence edge is 0.23 eV above one group's measured value, and the barrier for holes is 0.57 eV above one group's measured value. This design may miss by another amount.", "quench_ps": 13.8, "partly_crystallised": false, "strongest_bragg_peak_of_the_cations": 0.242, "barriers_ev": {"electrons": 0.417, "holes": 2.327}, "r2scan_gap_at_one_k_point_ev": 1.633, "largest_force_left_ev_angstrom": 0.122, "structure_from_learned_potential": {"lattice_angstrom": [[9.228, 5.328, 0.0], [-9.228, 5.328, 0.0], [0.0, 0.0, 46.532]], "sites_fractional": [["Si", 0.9977, 0.5003, 0.5889], ["Si", 0.1626, 0.8309, 0.5893], ["Si", 0.0009, 0.0004, 0.5893], ["Si", 0.164, 0.3336, 0.591], ["Si", 0.3321, 0.6665, 0.5881], ["Si", 0.3349, 0.1682, 0.5894], ["Si", 0.4935, 0.4967, 0.5886], ["Si", 0.665, 0.8323, 0.5889], ["Si", 0.497, 0.9993, 0.5879], ["Si", 0.6656, 0.3345, 0.5875], ["Si", 0.8334, 0.6655, 0.5886], ["Si", 0.8295, 0.1633, 0.5891], ["C", 0.1652, 0.6671, 0.5752], ["C", 0.3298, 0.9993, 0.5758], ["C", 0.1674, 0.1688, 0.5765], ["C", 0.3286, 0.4971, 0.5754], ["C", 0.4996, 0.8336, 0.5751], ["C", 0.4974, 0.333, 0.575], ["C", 0.6638, 0.664, 0.5759], ["C", 0.8333, 0.999, 0.5757], ["C", 0.6655, 0.1662, 0.5751], ["C", 0.8325, 0.5002, 0.5747], ["C", 0.9986, 0.8335, 0.5755], ["C", 0.9977, 0.3315, 0.5766], ["Si", 0.1663, 0.667, 0.5349], ["Si", 0.3323, 0.9998, 0.535], ["Si", 0.167, 0.1675, 0.5354], ["Si", 0.332, 0.4988, 0.5349], ["Si", 0.5, 0.8334, 0.5347], ["Si", 0.4991, 0.3332, 0.5347], ["Si", 0.666, 0.6661, 0.5351], ["Si", 0.8334, 0.9997, 0.535], ["Si", 0.6668, 0.1666, 0.5347], ["Si", 0.8334, 0.5002, 0.5346], ["Si", 0.9997, 0.8334, 0.5349], ["Si", 0.9999, 0.3329, 0.5354], ["C", 0.1667, 0.5, 0.5214], ["C", 0.3333, 0.8333, 0.5214], ["C", 0.1667, 1.0, 0.5214], ["C", 0.3333, 0.3333, 0.5214], ["C", 0.5, 0.6667, 0.5214], ["C", 0.5, 0.1667, 0.5214], ["C", 0.6667, 0.5, 0.5214], ["C", 0.8333, 0.8333, 0.5214], ["C", 0.6667, 1.0, 0.5214], ["C", 0.8333, 0.3333, 0.5214], ["C", 0.0, 0.6667, 0.5214], ["C", 0.0, 0.1667, 0.5214], ["Si", 0.1667, 0.5, 0.4807], ["Si", 0.3333, 0.8333, 0.4807], ["Si", 0.1667, 1.0, 0.4807], ["Si", 0.3333, 0.3333, 0.4807], ["Si", 0.5, 0.6667, 0.4807], ["Si", 0.5, 0.1667, 0.4807], ["Si", 0.6667, 0.5, 0.4807], ["Si", 0.8333, 0.8333, 0.4807], ["Si", 0.6667, 1.0, 0.4807], ["Si", 0.8333, 0.3333, 0.4807], ["Si", 0.0, 0.6667, 0.4807], ["Si", 0.0, 0.1667, 0.4807], ["C", 0.1667, 0.6667, 0.4672], ["C", 0.3333, 0.0, 0.4672], ["C", 0.1667, 0.1667, 0.4672], ["C", 0.3333, 0.5, 0.4672], ["C", 0.5, 0.8333, 0.4672], ["C", 0.5, 0.3333, 0.4672], ["C", 0.6667, 0.6667, 0.4672], ["C", 0.8333, 0.0, 0.4672], ["C", 0.6667, 0.1667, 0.4672], ["C", 0.8333, 0.5, 0.4672], ["C", 0.0, 0.8333, 0.4672], ["C", 0.0, 0.3333, 0.4672], ["Si", 0.1667, 0.6667, 0.4266], ["Si", 0.3333, 0.0, 0.4266], ["Si", 0.1667, 0.1667, 0.4266], ["Si", 0.3333, 0.5, 0.4266], ["Si", 0.5, 0.8333, 0.4266], ["Si", 0.5, 0.3333, 0.4266], ["Si", 0.6667, 0.6667, 0.4266], ["Si", 0.8333, 0.0, 0.4266], ["Si", 0.6667, 0.1667, 0.4266], ["Si", 0.8333, 0.5, 0.4266], ["Si", 0.0, 0.8333, 0.4266], ["Si", 0.0, 0.3333, 0.4266], ["C", 1.0, 0.5, 0.4132], ["C", 0.1667, 0.8333, 0.4132], ["C", 0.0, 0.0, 0.4132], ["C", 0.1667, 0.3333, 0.4132], ["C", 0.3333, 0.6667, 0.4132], ["C", 0.3333, 0.1667, 0.4132], ["C", 0.5, 0.5, 0.4132], ["C", 0.6667, 0.8333, 0.4132], ["C", 0.5, 1.0, 0.4132], ["C", 0.6667, 0.3333, 0.4132], ["C", 0.8333, 0.6667, 0.4132], ["C", 0.8333, 0.1667, 0.4132], ["Si", 1.0, 0.5, 0.3725], ["Si", 0.1667, 0.8333, 0.3725], ["Si", 0.0, 0.0, 0.3725], ["Si", 0.1667, 0.3333, 0.3725], ["Si", 0.3333, 0.6667, 0.3725], ["Si", 0.3333, 0.1667, 0.3725], ["Si", 0.5, 0.5, 0.3725], ["Si", 0.6667, 0.8333, 0.3725], ["Si", 0.5, 1.0, 0.3725], ["Si", 0.6667, 0.3333, 0.3725], ["Si", 0.8333, 0.6667, 0.3725], ["Si", 0.8333, 0.1667, 0.3725], ["C", 0.1667, 0.6667, 0.3589], ["C", 0.3333, 0.0, 0.3589], ["C", 0.1667, 0.1667, 0.3589], ["C", 0.3333, 0.5, 0.3589], ["C", 0.5, 0.8333, 0.3589], ["C", 0.5, 0.3333, 0.3589], ["C", 0.6667, 0.6667, 0.3589], ["C", 0.8333, 0.0, 0.3589], ["C", 0.6667, 0.1667, 0.3589], ["C", 0.8333, 0.5, 0.3589], ["C", 0.0, 0.8333, 0.3589], ["C", 0.0, 0.3333, 0.3589], ["H", 0.1667, 0.6667, 0.3359], ["H", 0.3333, 0.0, 0.3359], ["H", 0.1667, 0.1667, 0.3359], ["H", 0.3333, 0.5, 0.3359], ["H", 0.5, 0.8333, 0.3359], ["H", 0.5, 0.3333, 0.3359], ["H", 0.6667, 0.6667, 0.3359], ["H", 0.8333, 0.0, 0.3359], ["H", 0.6667, 0.1667, 0.3359], ["H", 0.8333, 0.5, 0.3359], ["H", 0.0, 0.8333, 0.3359], ["H", 0.0, 0.3333, 0.3359], ["Si", 0.998, 0.5033, 0.9994], ["Si", 0.1642, 0.8379, 0.9984], ["Si", 0.9983, 0.0025, 0.9994], ["Si", 0.1624, 0.3372, 0.0011], ["Si", 0.3358, 0.6764, 0.9972], ["Si", 0.3284, 0.1681, 0.999], ["Si", 0.4988, 0.5026, 0.0007], ["Si", 0.6677, 0.8377, 0.0], ["Si", 0.5015, 0.0043, 0.0001], ["Si", 0.666, 0.3345, 0.0001], ["Si", 0.8309, 0.6694, 0.9998], ["Si", 0.8352, 0.1709, 0.9998], ["C", 0.1668, 0.6713, 0.0118], ["C", 0.3319, 0.0036, 0.0126], ["C", 0.1646, 0.1698, 0.0133], ["C", 0.3322, 0.5053, 0.0124], ["C", 0.5003, 0.8365, 0.0134], ["C", 0.497, 0.3335, 0.013], ["C", 0.6645, 0.6686, 0.0135], ["C", 0.8342, 0.0038, 0.0136], ["C", 0.6682, 0.1702, 0.0134], ["C", 0.8321, 0.5027, 0.0134], ["C", 0.9981, 0.8359, 0.013], ["C", 0.9985, 0.3377, 0.014], ["Si", 0.167, 0.6678, 0.0532], ["Si", 0.3328, 0.0006, 0.0536], ["Si", 0.1662, 0.1669, 0.054], ["Si", 0.3333, 0.5017, 0.0537], ["Si", 0.4997, 0.8335, 0.0538], ["Si", 0.4992, 0.3329, 0.0539], ["Si", 0.6663, 0.667, 0.0541], ["Si", 0.8336, 0.0007, 0.054], ["Si", 0.6671, 0.1672, 0.054], ["Si", 0.8333, 0.5005, 0.0539], ["Si", 0.9997, 0.8337, 0.0537], ["Si", 0.9995, 0.334, 0.0543], ["C", 0.1667, 0.5, 0.0675], ["C", 0.3333, 0.8333, 0.0675], ["C", 0.1667, 1.0, 0.0675], ["C", 0.3333, 0.3333, 0.0675], ["C", 0.5, 0.6667, 0.0675], ["C", 0.5, 0.1667, 0.0675], ["C", 0.6667, 0.5, 0.0675], ["C", 0.8333, 0.8333, 0.0675], ["C", 0.6667, 1.0, 0.0675], ["C", 0.8333, 0.3333, 0.0675], ["C", 0.0, 0.6667, 0.0675], ["C", 0.0, 0.1667, 0.0675], ["Si", 0.1667, 0.5, 0.1082], ["Si", 0.3333, 0.8333, 0.1082], ["Si", 0.1667, 1.0, 0.1082], ["Si", 0.3333, 0.3333, 0.1082], ["Si", 0.5, 0.6667, 0.1082], ["Si", 0.5, 0.1667, 0.1082], ["Si", 0.6667, 0.5, 0.1082], ["Si", 0.8333, 0.8333, 0.1082], ["Si", 0.6667, 1.0, 0.1082], ["Si", 0.8333, 0.3333, 0.1082], ["Si", 0.0, 0.6667, 0.1082], ["Si", 0.0, 0.1667, 0.1082], ["C", 0.1667, 0.6667, 0.1218], ["C", 0.3333, 0.0, 0.1218], ["C", 0.1667, 0.1667, 0.1218], ["C", 0.3333, 0.5, 0.1218], ["C", 0.5, 0.8333, 0.1218], ["C", 0.5, 0.3333, 0.1218], ["C", 0.6667, 0.6667, 0.1218], ["C", 0.8333, 0.0, 0.1218], ["C", 0.6667, 0.1667, 0.1218], ["C", 0.8333, 0.5, 0.1218], ["C", 0.0, 0.8333, 0.1218], ["C", 0.0, 0.3333, 0.1218], ["Si", 0.1667, 0.6667, 0.1623], ["Si", 0.3333, 0.0, 0.1623], ["Si", 0.1667, 0.1667, 0.1623], ["Si", 0.3333, 0.5, 0.1623], ["Si", 0.5, 0.8333, 0.1623], ["Si", 0.5, 0.3333, 0.1623], ["Si", 0.6667, 0.6667, 0.1623], ["Si", 0.8333, 0.0, 0.1623], ["Si", 0.6667, 0.1667, 0.1623], ["Si", 0.8333, 0.5, 0.1623], ["Si", 0.0, 0.8333, 0.1623], ["Si", 0.0, 0.3333, 0.1623], ["C", 1.0, 0.5, 0.1757], ["C", 0.1667, 0.8333, 0.1757], ["C", 0.0, 0.0, 0.1757], ["C", 0.1667, 0.3333, 0.1757], ["C", 0.3333, 0.6667, 0.1757], ["C", 0.3333, 0.1667, 0.1757], ["C", 0.5, 0.5, 0.1757], ["C", 0.6667, 0.8333, 0.1757], ["C", 0.5, 1.0, 0.1757], ["C", 0.6667, 0.3333, 0.1757], ["C", 0.8333, 0.6667, 0.1757], ["C", 0.8333, 0.1667, 0.1757], ["Si", 1.0, 0.5, 0.2164], ["Si", 0.1667, 0.8333, 0.2164], ["Si", 0.0, 0.0, 0.2164], ["Si", 0.1667, 0.3333, 0.2164], ["Si", 0.3333, 0.6667, 0.2164], ["Si", 0.3333, 0.1667, 0.2164], ["Si", 0.5, 0.5, 0.2164], ["Si", 0.6667, 0.8333, 0.2164], ["Si", 0.5, 1.0, 0.2164], ["Si", 0.6667, 0.3333, 0.2164], ["Si", 0.8333, 0.6667, 0.2164], ["Si", 0.8333, 0.1667, 0.2164], ["C", 0.1667, 0.6667, 0.23], ["C", 0.3333, 0.0, 0.23], ["C", 0.1667, 0.1667, 0.23], ["C", 0.3333, 0.5, 0.23], ["C", 0.5, 0.8333, 0.23], ["C", 0.5, 0.3333, 0.23], ["C", 0.6667, 0.6667, 0.23], ["C", 0.8333, 0.0, 0.23], ["C", 0.6667, 0.1667, 0.23], ["C", 0.8333, 0.5, 0.23], ["C", 0.0, 0.8333, 0.23], ["C", 0.0, 0.3333, 0.23], ["H", 0.1667, 0.6667, 0.253], ["H", 0.3333, 0.0, 0.253], ["H", 0.1667, 0.1667, 0.253], ["H", 0.3333, 0.5, 0.253], ["H", 0.5, 0.8333, 0.253], ["H", 0.5, 0.3333, 0.253], ["H", 0.6667, 0.6667, 0.253], ["H", 0.8333, 0.0, 0.253], ["H", 0.6667, 0.1667, 0.253], ["H", 0.8333, 0.5, 0.253], ["H", 0.0, 0.8333, 0.253], ["H", 0.0, 0.3333, 0.253], ["Hf", 0.9831, 0.153, 0.6549], ["O", 1.0, 0.2107, 0.8029], ["O", 0.9461, 0.9669, 0.9108], ["O", 0.7039, 0.3673, 0.724], ["Nb", 0.3206, 0.097, 0.7638], ["O", 0.893, 0.5408, 0.6862], ["O", 0.5895, 0.3994, 0.8517], ["O", 0.852, 0.1764, 0.9646], ["O", 0.1377, 0.1212, 0.8482], ["O", 0.1441, 0.0153, 0.7866], ["O", 0.06, 0.5264, 0.9], ["Hf", 0.3099, 0.5274, 0.6548], ["O", 0.3368, 0.759, 0.8917], ["O", 0.93, 0.699, 0.801], ["Hf", 0.2401, 0.5459, 0.8763], ["O", 0.8034, 0.5218, 0.9082], ["Hf", 0.6192, 0.0301, 0.7588], ["O", 0.16, 0.3344, 0.6275], ["Hf", 0.5331, 0.2755, 0.6562], ["O", 0.2383, 0.4464, 0.9154], ["O", 0.1505, 0.8291, 0.6248], ["O", 0.4968, 0.9977, 0.8507], ["O", 0.7068, 0.3987, 0.8062], ["Hf", 0.6501, 0.8222, 0.7006], ["O", 0.7882, 0.9924, 0.6733], ["Hf", 0.4389, 0.8685, 0.9335], ["O", 0.6266, 0.8558, 0.7427], ["O", 0.0188, 0.0141, 0.6247], ["O", 0.2752, 0.7287, 0.7252], ["O", 0.631, 0.9419, 0.9156], ["Hf", 0.7542, 0.5773, 0.7111], ["O", 0.953, 0.3993, 0.7358], ["Hf", 0.1385, 0.5827, 0.7513], ["O", 0.7748, 0.7407, 0.6821], ["O", 0.306, 0.1706, 0.9628], ["Hf", 0.6352, 0.0238, 0.6533], ["O", 0.4407, 0.5954, 0.7742], ["O", 0.1864, 0.5885, 0.6723], ["O", 0.9969, 0.4763, 0.7906], ["Hf", 0.1879, 0.0066, 0.6533], ["O", 0.8332, 0.6659, 0.6239], ["O", 0.3754, 0.0945, 0.6774], ["O", 0.5598, 0.6057, 0.7225], ["Hf", 0.8142, 0.0057, 0.9377], ["O", 0.856, 0.0051, 0.8494], ["O", 0.2116, 0.5737, 0.832], ["Hf", 0.328, 0.9098, 0.7059], ["O", 0.8357, 0.7873, 0.733], ["O", 0.4981, 0.0015, 0.6229], ["O", 0.7417, 0.1173, 0.722], ["Hf", 0.3967, 0.3168, 0.8758], ["O", 0.5058, 0.0063, 0.9656], ["Hf", 0.1419, 0.9776, 0.9335], ["O", 0.3475, 0.6967, 0.962], ["O", 0.4972, 0.4058, 0.9132], ["Hf", 0.3218, 0.3458, 0.9399], ["O", 0.8161, 0.6614, 0.9648], ["Nb", 0.8299, 0.2981, 0.7053], ["O", 0.1597, 0.3428, 0.9651], ["Hf", 0.9891, 0.8261, 0.7616], ["O", 0.4961, 0.4913, 0.9646], ["O", 0.7448, 0.1904, 0.8359], ["O", 0.2082, 0.4411, 0.743], ["O", 0.5098, 0.9108, 0.6877], ["Hf", 0.6619, 0.7094, 0.7668], ["O", 0.0544, 0.3278, 0.8621], ["Hf", 0.6467, 0.9505, 0.8394], ["O", 0.646, 0.6484, 0.8105], ["O", 0.7353, 0.2161, 0.7756], ["O", 0.9946, 0.5087, 0.6233], ["O", 0.0993, 0.8375, 0.9008], ["Hf", 0.9524, 0.3356, 0.8271], ["O", 0.4409, 0.1342, 0.7957], ["Hf", 0.5633, 0.2097, 0.8317], ["O", 0.6645, 0.8265, 0.6241], ["O", 0.9933, 0.4933, 0.9644], ["O", 0.6555, 0.3349, 0.6219], ["O", 0.3444, 0.1695, 0.6255], ["O", 0.3317, 0.658, 0.6224], ["O", 0.1068, 0.1014, 0.6761], ["O", 0.8322, 0.6917, 0.8599], ["Hf", 0.966, 0.6425, 0.8838], ["O", 0.4832, 0.4934, 0.6244], ["Hf", 0.09, 0.6697, 0.8169], ["O", 0.2214, 0.1848, 0.9067], ["Hf", 0.048, 0.6382, 0.6572], ["O", 0.3542, 0.9959, 0.9176], ["O", 0.9338, 0.5195, 0.8448], ["O", 0.1506, 0.8367, 0.6794], ["Hf", 0.682, 0.4956, 0.9408], ["O", 0.5097, 0.678, 0.67], ["Nb", 0.3661, 0.4408, 0.7292], ["O", 0.2524, 0.728, 0.7862], ["O", 0.4491, 0.04, 0.7421], ["Hf", 0.0184, 0.1282, 0.8808], ["Hf", 0.3125, 0.9297, 0.8766], ["O", 0.354, 0.4581, 0.8613], ["O", 0.5061, 0.747, 0.8447], ["Hf", 0.4004, 0.6834, 0.8077], ["Hf", 0.803, 0.4254, 0.7664], ["O", 0.8215, 0.1444, 0.6246], ["O", 0.67, 0.2099, 0.671], ["O", 0.1596, 0.8536, 0.9635], ["O", 0.5748, 0.9018, 0.7976], ["O", 0.9776, 0.6389, 0.7473], ["O", 0.3605, 0.2713, 0.7463], ["O", 0.9318, 0.2037, 0.9126], ["O", 0.9644, 0.2974, 0.6789], ["O", 0.6644, 0.3393, 0.9648], ["O", 0.0002, 0.0041, 0.9637], ["O", 0.7024, 0.546, 0.7583], ["Hf", 0.0016, 0.0417, 0.815], ["Hf", 0.0366, 0.392, 0.9338], ["O", 0.1836, 0.9421, 0.7376], ["O", 0.1521, 0.8021, 0.8494], ["O", 0.6087, 0.4656, 0.6748], ["O", 0.681, 0.8481, 0.9653], ["Nb", 0.7427, 0.5728, 0.8291], ["Hf", 0.6653, 0.6532, 0.6465], ["O", 0.856, 0.8879, 0.7845], ["O", 0.3164, 0.4063, 0.6916], ["O", 0.3863, 0.1391, 0.8592]]}, "structure_after_r2scan": {"lattice_angstrom": [[9.228, 5.328, 0.0], [-9.228, 5.328, 0.0], [0.0, 0.0, 46.532]], "sites_fractional": [["Si", 0.9985, 0.4982, 0.589], ["Si", 0.1633, 0.8283, 0.5894], ["Si", 0.0022, 0.9982, 0.5893], ["Si", 0.165, 0.3315, 0.591], ["Si", 0.3327, 0.6645, 0.5886], ["Si", 0.3357, 0.1661, 0.5896], ["Si", 0.4944, 0.4951, 0.5888], ["Si", 0.6657, 0.8306, 0.5893], ["Si", 0.4979, 0.9977, 0.5883], ["Si", 0.6667, 0.3329, 0.5877], ["Si", 0.8343, 0.6637, 0.5886], ["Si", 0.8306, 0.1614, 0.5894], ["C", 0.1661, 0.6649, 0.5755], ["C", 0.3306, 0.9974, 0.5761], ["C", 0.1684, 0.167, 0.5766], ["C", 0.3297, 0.496, 0.5756], ["C", 0.4999, 0.8319, 0.5755], ["C", 0.4983, 0.3315, 0.5753], ["C", 0.6646, 0.6628, 0.5761], ["C", 0.8339, 0.9969, 0.576], ["C", 0.6663, 0.1647, 0.5755], ["C", 0.8335, 0.4985, 0.5749], ["C", 0.9994, 0.8315, 0.5756], ["C", 0.9984, 0.3297, 0.5768], ["Si", 0.1665, 0.6666, 0.535], ["Si", 0.3325, 0.9994, 0.5351], ["Si", 0.1673, 0.1673, 0.5354], ["Si", 0.3321, 0.4986, 0.535], ["Si", 0.5001, 0.8331, 0.5349], ["Si", 0.4992, 0.3329, 0.5348], ["Si", 0.6661, 0.6658, 0.5351], ["Si", 0.8335, 0.9993, 0.5351], ["Si", 0.667, 0.1663, 0.5348], ["Si", 0.8335, 0.4999, 0.5347], ["Si", 0.9998, 0.833, 0.5349], ["Si", 0.9998, 0.3325, 0.5354], ["C", 0.1667, 0.5, 0.5214], ["C", 0.3333, 0.8333, 0.5214], ["C", 0.1667, 1.0, 0.5214], ["C", 0.3333, 0.3333, 0.5214], ["C", 0.5, 0.6667, 0.5214], ["C", 0.5, 0.1667, 0.5214], ["C", 0.6667, 0.5, 0.5214], ["C", 0.8333, 0.8333, 0.5214], ["C", 0.6667, 1.0, 0.5214], ["C", 0.8333, 0.3333, 0.5214], ["C", 0.0, 0.6667, 0.5214], ["C", 0.0, 0.1667, 0.5214], ["Si", 0.1667, 0.5, 0.4807], ["Si", 0.3333, 0.8333, 0.4807], ["Si", 0.1667, 1.0, 0.4807], ["Si", 0.3333, 0.3333, 0.4807], ["Si", 0.5, 0.6667, 0.4807], ["Si", 0.5, 0.1667, 0.4807], ["Si", 0.6667, 0.5, 0.4807], ["Si", 0.8333, 0.8333, 0.4807], ["Si", 0.6667, 1.0, 0.4807], ["Si", 0.8333, 0.3333, 0.4807], ["Si", 0.0, 0.6667, 0.4807], ["Si", 0.0, 0.1667, 0.4807], ["C", 0.1667, 0.6667, 0.4672], ["C", 0.3333, 0.0, 0.4672], ["C", 0.1667, 0.1667, 0.4672], ["C", 0.3333, 0.5, 0.4672], ["C", 0.5, 0.8333, 0.4672], ["C", 0.5, 0.3333, 0.4672], ["C", 0.6667, 0.6667, 0.4672], ["C", 0.8333, 0.0, 0.4672], ["C", 0.6667, 0.1667, 0.4672], ["C", 0.8333, 0.5, 0.4672], ["C", 0.0, 0.8333, 0.4672], ["C", 0.0, 0.3333, 0.4672], ["Si", 0.1667, 0.6667, 0.4266], ["Si", 0.3333, 0.0, 0.4266], ["Si", 0.1667, 0.1667, 0.4266], ["Si", 0.3333, 0.5, 0.4266], ["Si", 0.5, 0.8333, 0.4266], ["Si", 0.5, 0.3333, 0.4266], ["Si", 0.6667, 0.6667, 0.4266], ["Si", 0.8333, 0.0, 0.4266], ["Si", 0.6667, 0.1667, 0.4266], ["Si", 0.8333, 0.5, 0.4266], ["Si", 0.0, 0.8333, 0.4266], ["Si", 0.0, 0.3333, 0.4266], ["C", 1.0, 0.5, 0.4132], ["C", 0.1667, 0.8333, 0.4132], ["C", 0.0, 0.0, 0.4132], ["C", 0.1667, 0.3333, 0.4132], ["C", 0.3333, 0.6667, 0.4132], ["C", 0.3333, 0.1667, 0.4132], ["C", 0.5, 0.5, 0.4132], ["C", 0.6667, 0.8333, 0.4132], ["C", 0.5, 1.0, 0.4132], ["C", 0.6667, 0.3333, 0.4132], ["C", 0.8333, 0.6667, 0.4132], ["C", 0.8333, 0.1667, 0.4132], ["Si", 1.0, 0.5, 0.3725], ["Si", 0.1667, 0.8333, 0.3725], ["Si", 0.0, 0.0, 0.3725], ["Si", 0.1667, 0.3333, 0.3725], ["Si", 0.3333, 0.6667, 0.3725], ["Si", 0.3333, 0.1667, 0.3725], ["Si", 0.5, 0.5, 0.3725], ["Si", 0.6667, 0.8333, 0.3725], ["Si", 0.5, 1.0, 0.3725], ["Si", 0.6667, 0.3333, 0.3725], ["Si", 0.8333, 0.6667, 0.3725], ["Si", 0.8333, 0.1667, 0.3725], ["C", 0.1667, 0.6667, 0.3589], ["C", 0.3333, 0.0, 0.3589], ["C", 0.1667, 0.1667, 0.3589], ["C", 0.3333, 0.5, 0.3589], ["C", 0.5, 0.8333, 0.3589], ["C", 0.5, 0.3333, 0.3589], ["C", 0.6667, 0.6667, 0.3589], ["C", 0.8333, 0.0, 0.3589], ["C", 0.6667, 0.1667, 0.3589], ["C", 0.8333, 0.5, 0.3589], ["C", 0.0, 0.8333, 0.3589], ["C", 0.0, 0.3333, 0.3589], ["H", 0.1667, 0.6667, 0.3359], ["H", 0.3333, 0.0, 0.3359], ["H", 0.1667, 0.1667, 0.3359], ["H", 0.3333, 0.5, 0.3359], ["H", 0.5, 0.8333, 0.3359], ["H", 0.5, 0.3333, 0.3359], ["H", 0.6667, 0.6667, 0.3359], ["H", 0.8333, 0.0, 0.3359], ["H", 0.6667, 0.1667, 0.3359], ["H", 0.8333, 0.5, 0.3359], ["H", 0.0, 0.8333, 0.3359], ["H", 0.0, 0.3333, 0.3359], ["Si", 0.0004, 0.5014, 0.9994], ["Si", 0.1655, 0.8358, 0.9991], ["Si", 0.9999, 0.0006, 0.9999], ["Si", 0.1648, 0.3357, 0.0011], ["Si", 0.3375, 0.6746, 0.9978], ["Si", 0.3302, 0.1663, 0.9994], ["Si", 0.5009, 0.5016, 0.0008], ["Si", 0.6683, 0.8369, 0.0001], ["Si", 0.5029, 0.003, 0.0005], ["Si", 0.6679, 0.3336, 0.0002], ["Si", 0.8322, 0.6681, 0.0], ["Si", 0.8365, 0.1692, 0.0001], ["C", 0.1679, 0.6694, 0.012], ["C", 0.3334, 0.0021, 0.0128], ["C", 0.1661, 0.1684, 0.0133], ["C", 0.3341, 0.5039, 0.0124], ["C", 0.5014, 0.8356, 0.0137], ["C", 0.4989, 0.3326, 0.013], ["C", 0.6659, 0.6683, 0.0135], ["C", 0.8353, 0.0021, 0.0137], ["C", 0.6694, 0.1693, 0.0135], ["C", 0.8343, 0.5017, 0.0132], ["C", 0.9992, 0.8341, 0.0133], ["C", 0.0006, 0.3362, 0.0139], ["Si", 0.1671, 0.6673, 0.0533], ["Si", 0.3331, 0.0004, 0.0537], ["Si", 0.1663, 0.1667, 0.054], ["Si", 0.3336, 0.5013, 0.0537], ["Si", 0.5, 0.8333, 0.0539], ["Si", 0.4995, 0.3326, 0.0539], ["Si", 0.6664, 0.6669, 0.0541], ["Si", 0.8337, 0.0003, 0.0541], ["Si", 0.6674, 0.1671, 0.054], ["Si", 0.8337, 0.5003, 0.0538], ["Si", 0.9996, 0.8332, 0.0539], ["Si", 0.9998, 0.3337, 0.0542], ["C", 0.1667, 0.5, 0.0675], ["C", 0.3333, 0.8333, 0.0675], ["C", 0.1667, 1.0, 0.0675], ["C", 0.3333, 0.3333, 0.0675], ["C", 0.5, 0.6667, 0.0675], ["C", 0.5, 0.1667, 0.0675], ["C", 0.6667, 0.5, 0.0675], ["C", 0.8333, 0.8333, 0.0675], ["C", 0.6667, 1.0, 0.0675], ["C", 0.8333, 0.3333, 0.0675], ["C", 0.0, 0.6667, 0.0675], ["C", 0.0, 0.1667, 0.0675], ["Si", 0.1667, 0.5, 0.1082], ["Si", 0.3333, 0.8333, 0.1082], ["Si", 0.1667, 1.0, 0.1082], ["Si", 0.3333, 0.3333, 0.1082], ["Si", 0.5, 0.6667, 0.1082], ["Si", 0.5, 0.1667, 0.1082], ["Si", 0.6667, 0.5, 0.1082], ["Si", 0.8333, 0.8333, 0.1082], ["Si", 0.6667, 1.0, 0.1082], ["Si", 0.8333, 0.3333, 0.1082], ["Si", 0.0, 0.6667, 0.1082], ["Si", 0.0, 0.1667, 0.1082], ["C", 0.1667, 0.6667, 0.1218], ["C", 0.3333, 0.0, 0.1218], ["C", 0.1667, 0.1667, 0.1218], ["C", 0.3333, 0.5, 0.1218], ["C", 0.5, 0.8333, 0.1218], ["C", 0.5, 0.3333, 0.1218], ["C", 0.6667, 0.6667, 0.1218], ["C", 0.8333, 0.0, 0.1218], ["C", 0.6667, 0.1667, 0.1218], ["C", 0.8333, 0.5, 0.1218], ["C", 0.0, 0.8333, 0.1218], ["C", 0.0, 0.3333, 0.1218], ["Si", 0.1667, 0.6667, 0.1623], ["Si", 0.3333, 0.0, 0.1623], ["Si", 0.1667, 0.1667, 0.1623], ["Si", 0.3333, 0.5, 0.1623], ["Si", 0.5, 0.8333, 0.1623], ["Si", 0.5, 0.3333, 0.1623], ["Si", 0.6667, 0.6667, 0.1623], ["Si", 0.8333, 0.0, 0.1623], ["Si", 0.6667, 0.1667, 0.1623], ["Si", 0.8333, 0.5, 0.1623], ["Si", 0.0, 0.8333, 0.1623], ["Si", 0.0, 0.3333, 0.1623], ["C", 1.0, 0.5, 0.1757], ["C", 0.1667, 0.8333, 0.1757], ["C", 0.0, 0.0, 0.1757], ["C", 0.1667, 0.3333, 0.1757], ["C", 0.3333, 0.6667, 0.1757], ["C", 0.3333, 0.1667, 0.1757], ["C", 0.5, 0.5, 0.1757], ["C", 0.6667, 0.8333, 0.1757], ["C", 0.5, 1.0, 0.1757], ["C", 0.6667, 0.3333, 0.1757], ["C", 0.8333, 0.6667, 0.1757], ["C", 0.8333, 0.1667, 0.1757], ["Si", 1.0, 0.5, 0.2164], ["Si", 0.1667, 0.8333, 0.2164], ["Si", 0.0, 0.0, 0.2164], ["Si", 0.1667, 0.3333, 0.2164], ["Si", 0.3333, 0.6667, 0.2164], ["Si", 0.3333, 0.1667, 0.2164], ["Si", 0.5, 0.5, 0.2164], ["Si", 0.6667, 0.8333, 0.2164], ["Si", 0.5, 1.0, 0.2164], ["Si", 0.6667, 0.3333, 0.2164], ["Si", 0.8333, 0.6667, 0.2164], ["Si", 0.8333, 0.1667, 0.2164], ["C", 0.1667, 0.6667, 0.23], ["C", 0.3333, 0.0, 0.23], ["C", 0.1667, 0.1667, 0.23], ["C", 0.3333, 0.5, 0.23], ["C", 0.5, 0.8333, 0.23], ["C", 0.5, 0.3333, 0.23], ["C", 0.6667, 0.6667, 0.23], ["C", 0.8333, 0.0, 0.23], ["C", 0.6667, 0.1667, 0.23], ["C", 0.8333, 0.5, 0.23], ["C", 0.0, 0.8333, 0.23], ["C", 0.0, 0.3333, 0.23], ["H", 0.1667, 0.6667, 0.253], ["H", 0.3333, 0.0, 0.253], ["H", 0.1667, 0.1667, 0.253], ["H", 0.3333, 0.5, 0.253], ["H", 0.5, 0.8333, 0.253], ["H", 0.5, 0.3333, 0.253], ["H", 0.6667, 0.6667, 0.253], ["H", 0.8333, 0.0, 0.253], ["H", 0.6667, 0.1667, 0.253], ["H", 0.8333, 0.5, 0.253], ["H", 0.0, 0.8333, 0.253], ["H", 0.0, 0.3333, 0.253], ["Hf", 0.9875, 0.1458, 0.6546], ["O", 0.0201, 0.2093, 0.8039], ["O", 0.9538, 0.9621, 0.9111], ["O", 0.7117, 0.3638, 0.7248], ["Nb", 0.3326, 0.0905, 0.7643], ["O", 0.8994, 0.5319, 0.6864], ["O", 0.5999, 0.3905, 0.852], ["O", 0.854, 0.1724, 0.965], ["O", 0.1509, 0.1167, 0.8492], ["O", 0.1572, 0.0084, 0.7875], ["O", 0.0757, 0.5258, 0.8989], ["Hf", 0.3148, 0.5222, 0.6546], ["O", 0.3537, 0.7558, 0.8932], ["O", 0.9426, 0.6946, 0.801], ["Hf", 0.2588, 0.5455, 0.876], ["O", 0.8209, 0.5225, 0.91], ["Hf", 0.6303, 0.0267, 0.7588], ["O", 0.1628, 0.3308, 0.6277], ["Hf", 0.5384, 0.2682, 0.6563], ["O", 0.2521, 0.448, 0.9154], ["O", 0.1529, 0.8243, 0.6251], ["O", 0.5112, 0.9918, 0.8518], ["O", 0.7164, 0.3894, 0.8064], ["Hf", 0.657, 0.8168, 0.7009], ["O", 0.7942, 0.9864, 0.6736], ["Hf", 0.4546, 0.8659, 0.9346], ["O", 0.6395, 0.8531, 0.7433], ["O", 0.0211, 0.009, 0.6248], ["O", 0.284, 0.7241, 0.7253], ["O", 0.6453, 0.9443, 0.9151], ["Hf", 0.7623, 0.5722, 0.7113], ["O", 0.9622, 0.3945, 0.7353], ["Hf", 0.1469, 0.5764, 0.7509], ["O", 0.7795, 0.7338, 0.6824], ["O", 0.3094, 0.1673, 0.9632], ["Hf", 0.6388, 0.0133, 0.6528], ["O", 0.4528, 0.5868, 0.7753], ["O", 0.191, 0.5814, 0.673], ["O", 0.0076, 0.4716, 0.7905], ["Hf", 0.1921, 0.0009, 0.6533], ["O", 0.834, 0.6631, 0.624], ["O", 0.3795, 0.0871, 0.6776], ["O", 0.5672, 0.5995, 0.7234], ["Hf", 0.8245, 0.0058, 0.9384], ["O", 0.8669, 0.9969, 0.8495], ["O", 0.2158, 0.5599, 0.8317], ["Hf", 0.3351, 0.9047, 0.7058], ["O", 0.845, 0.7823, 0.7333], ["O", 0.5012, 0.0013, 0.6235], ["O", 0.7486, 0.1164, 0.722], ["Hf", 0.4037, 0.3061, 0.8758], ["O", 0.5106, 0.0046, 0.966], ["Hf", 0.1484, 0.9743, 0.9343], ["O", 0.3515, 0.6934, 0.9626], ["O", 0.5049, 0.3983, 0.9131], ["Hf", 0.3304, 0.3435, 0.94], ["O", 0.8171, 0.6596, 0.965], ["Nb", 0.8374, 0.2962, 0.7044], ["O", 0.1671, 0.3415, 0.965], ["Hf", 0.999, 0.8214, 0.7615], ["O", 0.5009, 0.4895, 0.9647], ["O", 0.7576, 0.1808, 0.8361], ["O", 0.2203, 0.4364, 0.7444], ["O", 0.5169, 0.9061, 0.6883], ["Hf", 0.6733, 0.7059, 0.7677], ["O", 0.0628, 0.3211, 0.8625], ["Hf", 0.6551, 0.9391, 0.8399], ["O", 0.6597, 0.6444, 0.8115], ["O", 0.7511, 0.2111, 0.7757], ["O", 0.9978, 0.505, 0.6236], ["O", 0.11, 0.8346, 0.9013], ["Hf", 0.965, 0.3309, 0.8273], ["O", 0.4524, 0.1208, 0.7961], ["Hf", 0.5757, 0.2004, 0.8322], ["O", 0.6642, 0.8246, 0.6248], ["O", 0.0006, 0.4903, 0.9643], ["O", 0.6587, 0.3349, 0.6222], ["O", 0.3463, 0.1659, 0.6259], ["O", 0.3329, 0.6554, 0.6232], ["O", 0.1108, 0.0952, 0.6764], ["O", 0.8412, 0.6835, 0.8601], ["Hf", 0.9792, 0.6391, 0.8842], ["O", 0.484, 0.4917, 0.6248], ["Hf", 0.0997, 0.6632, 0.817], ["O", 0.2294, 0.1813, 0.907], ["Hf", 0.0554, 0.6332, 0.6573], ["O", 0.3644, 0.9896, 0.9186], ["O", 0.9405, 0.5126, 0.8445], ["O", 0.1556, 0.8304, 0.6799], ["Hf", 0.6881, 0.494, 0.9408], ["O", 0.5134, 0.6717, 0.671], ["Nb", 0.3747, 0.4334, 0.7296], ["O", 0.262, 0.7211, 0.7863], ["O", 0.4581, 0.0327, 0.7423], ["Hf", 0.027, 0.1232, 0.8813], ["Hf", 0.3255, 0.9226, 0.8779], ["O", 0.3641, 0.449, 0.8611], ["O", 0.5055, 0.7366, 0.8456], ["Hf", 0.4067, 0.6741, 0.8077], ["Hf", 0.814, 0.4207, 0.7666], ["O", 0.8241, 0.1407, 0.625], ["O", 0.6755, 0.2028, 0.6711], ["O", 0.1605, 0.8498, 0.9642], ["O", 0.5847, 0.8931, 0.7981], ["O", 0.9875, 0.6345, 0.7473], ["O", 0.3701, 0.2649, 0.7475], ["O", 0.9483, 0.2029, 0.9137], ["O", 0.9728, 0.292, 0.6791], ["O", 0.6681, 0.339, 0.9649], ["O", 0.0026, 0.0003, 0.9642], ["O", 0.7153, 0.5448, 0.7592], ["Hf", 0.0159, 0.0377, 0.8157], ["Hf", 0.0499, 0.395, 0.9335], ["O", 0.195, 0.9368, 0.7384], ["O", 0.1658, 0.7864, 0.8511], ["O", 0.6139, 0.4584, 0.6751], ["O", 0.6782, 0.8489, 0.9652], ["Nb", 0.7525, 0.5631, 0.8297], ["Hf", 0.6676, 0.6471, 0.6467], ["O", 0.8688, 0.8841, 0.7853], ["O", 0.3221, 0.4007, 0.6923], ["O", 0.399, 0.1301, 0.8598]]}, "definitions": "The barrier for holes is the channel's valence edge less the insulator's, and that for electrons is the insulator's conduction edge less the channel's. By our own rule, the glass's valence edge passes over one filled level for every 20 anions, which in oxides usually puts it 0.2 to 0.7 eV under the highest, and with nitrogen can put it further. Its conduction edge passes over up to as many empty levels that are spread over fewer than ten atoms.", "run_times": ["r²SCAN and HSE06 on the channel's crystal (8 atoms): 8 s on 16 vCPUs (Intel Xeon).", "melt, quench and vibrations of the glass with PET-MAD, 6 runs (110 atoms): 1,547 to 1,748 s each on 4 vCPUs (AMD EPYC).", "r²SCAN relaxation of the glass in the DFT code, 6 runs (110 atoms): 543 to 1,457 s each on 16 vCPUs (Intel Xeon).", "levels of the glass in the DFT code, once with HSE06 and twice with dielectric-dependent PBE0, 6 runs (110 atoms): 823 to 1,585 s each on 16 vCPUs (Intel Xeon).", "melt and quench of the insulator on the channel with PET-MAD, 10 runs (290 atoms): 942 to 1,781 s each on 16 vCPUs (AMD EPYC, Intel Xeon).", "r²SCAN relaxation of the stack in the DFT code, 10 runs (386 atoms): 286 to 1,109 s each on 16 vCPUs (Intel Xeon)."]}